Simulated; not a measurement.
{"formula": "NaGdAs2O7", "space_group": "C2", "property": "orbital make-up of the electronic states", "method": {"name": "r²SCAN, with Löwdin's projections of the states", "program": "our DFT code", "known_error": "In our tests on 61 crystals, our DFT code and VASP agreed within 0.05 eV on a centre and 1 point on a share nine times in ten, but another choice of orbitals often changes a share by 10 to 60% of itself, and typically moves a centre by 0.1 eV, or by 0.3 for an early metal's d and 0.7 for a metal's p."}, "notes": ["Our DFT code projects the states on free atoms' orbitals, made orthogonal by Löwdin's method, and our own script averages over energy, so counts and shares are approximate.", "A shell's centre is the mean energy of the middle 80% of its filled states, over all its element's atoms, and its marks are the means around their 10% and 90% points. Its count includes its share of the bonds, so a formally empty shell has one too.", "What a shell has below the lowest energy that is counted, as in the 2s bands of N, O and F, is left out, so its count can be short.", "r²SCAN puts Gd's filled 4f states about 3 eV too high, and its empty ones too low.", "Energies are from the valence-band top, and states are counted down to −12 eV, or −17 for As 4s. A shell may have gaps between its marks, so its centre is a mean and needn't be a level. Weight in a distant band can pull a mark far out, and the centre too.", "The shares of the highest filled and the lowest empty state are means over any states that are degenerate with them. Those within 0.3 eV can differ, since a flatter band nearby can outweigh that state.", "The d shell of Gd is wide enough to take in part of the neighbours' states, so its weight in the filled states can be too high.", "These states are calculated without spin–orbit coupling, which would split Gd 4f.", "The remaining notes are on the crystal's structure and ground state.", "The gap in r²SCAN is typically 20 to 30% too narrow, by our tests.", "r²SCAN can choose the wrong magnetic order, or give one to a crystal that really has none."], "caution": "Some of these results are doubtful; see the notes after them.", "structure": {"cell": {"a": 7.156, "b": 9.29, "c": 4.999, "beta": 102.15}, "sites": [["Na", "2a", 0, 0, 0], ["Gd", "2a", 0, 0.6157, 0], ["As", "4c", 0.2127, 0.2898, 0.415], ["O", "2b", 0, 0.2292, 0.5], ["O", "4c", 0.1296, 0.8013, 0.2882], ["O", "4c", 0.1831, 0.4464, 0.2504], ["O", "4c", 0.2485, 0.6538, 0.7858]], "relaxed_in": "r²SCAN", "starting_structure": "a calculated one from the Alexandria database"}, "values": {"filled_shells": {"Gd 5d": {"electrons_per_atom": 1.1, "centre_eV": -2.62, "lower_mark_eV": -5.7, "upper_mark_eV": -0.8}, "Gd 4f": {"electrons_per_atom": 7.1, "centre_eV": -1.69, "lower_mark_eV": -2.1, "upper_mark_eV": -1.0}, "As 4s": {"electrons_per_atom": 0.5, "centre_eV": -8.13, "lower_mark_eV": -9.6, "upper_mark_eV": -6.4}, "As 4p": {"electrons_per_atom": 1.2, "centre_eV": -4.3, "lower_mark_eV": -6.6, "upper_mark_eV": -2.3}, "O 2p": {"electrons_per_atom": 5.0, "centre_eV": -1.92, "lower_mark_eV": -5.3, "upper_mark_eV": -0.3}}, "shares_within_0.3_eV_of_the_valence_band_top_percent": {"O 2p": 93, "Gd 4f": 5, "Gd 5d": 1, "the rest": 1}, "shares_within_0.3_eV_of_the_conduction_band_bottom_percent": {"As 4s": 21, "O 2p": 18, "Gd 4f": 3, "As 4p": 1, "Gd 5d": 1, "the rest": 56}, "shares_of_the_highest_filled_state_percent": {"O 2p": 94, "Gd 4f": 4, "the rest": 1}, "shares_of_the_lowest_empty_state_percent": {"As 4s": 20, "O 2p": 16, "As 4p": 1, "the rest": 63}, "other_spins_edge_below_the_valence_band_top_eV": 0.1, "other_spins_edge_above_the_conduction_band_bottom_eV": 0.05, "top_and_bottom_have_opposite_spins": false}, "ground_state": {"method": "r²SCAN", "program": "our DFT code", "energy_above_hull_meV_per_atom": 27, "magnetic_order": "ferromagnetic", "kind_of_order_is_decided_in_this_method": false}, "notes_on_the_results": {"notes": ["The rest of the states lies in shells that aren't named, such as most elements' outer s, or in no orbital, as between the atoms. At the conduction-band bottom it is so large that the named shells are a poor description. Most metals' empty p shells aren't projected on, so their neighbours' counts and shares take in part of that weight.", "The remaining notes are on the crystal's structure and ground state.", "The magnetic order is undecided, since the lowest states are too close to rank with confidence.", "The gap depends on the order: in r²SCAN and on the same k-points, another state, with opposed spins and no net moment, has a gap that is 0.07 eV wider."]}, "run_times": {"this_property": ["Our DFT code, r²SCAN single point with density of states (11 atoms, 5×5×5 k-mesh, 1,200-point k-mesh for the density of states, spin-polarised): 2.2 min on 16 vCPUs (Intel Xeon)."]}}